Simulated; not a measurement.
{"material": "Pt3Sb2", "space_group": "Ibam (72)", "method": "Plane-wave PAW DFT in our DFT code, on a perfect, fully ordered crystal, which may really be disordered, or stable only at another pressure or temperature. The main method, r²SCAN, relaxed it at 0 K within its space group, and searched its primitive cell for a lower electronic or magnetic state. Its Fermi surface is in r²SCAN, PBEsol, LAK (the meta-GGA of Lebeda, Aschebrock and Kümmel), HSE06 and r²SCAN with spin–orbit coupling, all from that structure and any moments, with no further search. Spin–orbit coupling is left out unless it's named. The interpolated bands were cut into sheets at a row of energies, for a thermal mean at 295 K, and Chambers's formula was summed over the electrons' semiclassical orbits on them, without magnetic breakdown. Except in any section on phonons, the scattering isn't calculated. Every state is assumed to have either the same mean free path λ or the same relaxation time, whose size then cancels from the weak-field Hall coefficient. In r²SCAN, PBEsol and r²SCAN with spin–orbit coupling the sheets are the program's coarser ones, since the run with the usual ones failed. The Hall tensors for assumed scattering in r²SCAN, PBEsol and r²SCAN with spin–orbit coupling, at 295 K, and any bands' parts of them, come instead from further runs, in which our own code summed the weak-field limit of Chambers's formula over the sheets' triangles, with no orbits. Those sheets were cut at the usual accuracy.", "definitions": "The Hall tensor R is that of E = (R B) × J, and is negative for electrons. Its mean is a third of its trace. The Hall density is 1/|eR|, from that mean, and counts the carriers only for a single round pocket. ρλ is the resistivity times an equal path, and its mean is that of the mean conductivity. The Hall mobility is the size of the mean R over the mean resistivity, so in an anisotropic metal it mixes directions. It's left out where the anisotropy is extreme, or puts it above the mobility for every choice of axes. The ballistic conductance is per area of the named plane. x lies along a, y in the plane of a and b, and z at right angles to both.", "tests": "Our tests, as shares of a Hall tensor's largest component (or of 0.5e-10 m³/C, if that is more), for assumed scattering: in the main method, finer meshes and sheets moved about 4,000 metals' tensors at 0 K by a median 0.3%, about one in 100 by over 10%, and the worst by 56%. Our own sum over the triangles stands in for the orbits where the usual sheets failed, where ρλ differs over tenfold between directions, or where the tensors at 0 and 295 K lie very far apart. In PBEsol, VASP with BoltzTraP2 repeated 131 cells of up to 8 atoms within a median 2.5% for equal paths and 5% for equal times, though a tenth were over about 20% off, and the worst 73%. The finer settings moved the mean transverse magnetoresistance at 100 T nm by a median 0.3% of itself and up to 20%, where it's over 0.001%. HSE06's k-mesh is twice as coarse as the others', and neither it nor the phonons' meshes were tested.", "lab_check": "Our Hall coefficients missed their lab check, which was fixed beforehand for equal paths. In 15 nonmagnetic compounds at room temperature, two of them silicides and none an aluminide, the main method's differed from the measured ones by a median 59%, with one sign wrong, and 5 of 14 elements' signs were wrong too. For equal times the compounds' differed by 57%, with no sign wrong. With the phonons' own scattering they differed by 39%, with no sign wrong, in the 14 that gave a value. Most of the measurements are of films or were read off figures, and three doubtful ones were left out. Other studies of three of our worst misses, which we looked for only afterwards, differ from those used by up to tenfold and lie nearer to ours, so these figures may overstate our errors up to twofold.", "series": ["The Pt–Sb system: Hall coefficients"], "doubts": ["Some of these results are doubtful; see the notes after them."], "with_the_phonons'_scattering": "Its phonons weren't calculated, so its stability is unchecked too.", "Hall_coefficient_at_295_K_for_assumed_scattering_1e-10_m3_C": {"r²SCAN": {"equal_mean_free_paths": {"field along a": -0.675, "field along b": -1.16, "field along c": -2.07, "mean": -1.3}, "equal_relaxation_times": {"field along a": 3.02, "field along b": 1.91, "field along c": 0.93, "mean": 1.95}}, "PBEsol": {"equal_mean_free_paths": {"field along a": 0.811, "field along b": -1.11, "field along c": -2.37, "mean": -0.891}, "equal_relaxation_times": {"field along a": 3.81, "field along b": 1.53, "field along c": 0.704, "mean": 2.01}}, "LAK": {"equal_mean_free_paths": {"field along a": -1.57, "field along b": -1.23, "field along c": -1.76, "mean": -1.52}, "equal_relaxation_times": {"field along a": 2.65, "field along b": 2.08, "field along c": 1.25, "mean": 1.99}}, "HSE06": {"equal_mean_free_paths": {"field along a": -1.82, "field along b": -0.333, "field along c": -1.9, "mean": -1.35}, "equal_relaxation_times": {"field along a": 2.29, "field along b": 2.27, "field along c": 0.417, "mean": 1.66}}, "r²SCAN with spin–orbit coupling": {"equal_mean_free_paths": {"field along a": -0.25, "field along b": -0.308, "field along c": -3.41, "mean": -1.32}, "equal_relaxation_times": {"field along a": 4.55, "field along b": 3.98, "field along c": 1.49, "mean": 3.34}}}, "its_mean_for_equal_paths": {"sign": "All 5 methods with a value have it negative, though they share that assumption.", "range_across_methods_1e-10_m3_C": 0.629, "as_percent_of_their_mean_size": 49.0, "equal_times_give_the_opposite_sign_in": ["r²SCAN", "PBEsol", "LAK", "HSE06", "r²SCAN with spin–orbit coupling"]}, "by_band_in_r²SCAN_for_equal_paths": {"about": "The bands near the Fermi level, upwards in energy, but for those with next to no part. Two that a screw axis sticks together on a face of the zone count as one.", "bands": [{"percent_of_the_conductivity": 8.8, "part_of_the_mean_Hall_coefficient_1e-10_m3_C": 2.09}, {"percent_of_the_conductivity": 35.3, "part_of_the_mean_Hall_coefficient_1e-10_m3_C": 5.47}, {"percent_of_the_conductivity": 55.0, "part_of_the_mean_Hall_coefficient_1e-10_m3_C": -7.83}, {"percent_of_the_conductivity": 0.9, "part_of_the_mean_Hall_coefficient_1e-10_m3_C": -1.03}]}, "magnetoresistance": {"about": "The rise of the resistivity in a field, in % and to no finer than 0.001, for equal paths. It depends only on the field times the path. A mean is over fields and currents along x, y and z. These values have no lab check.", "transverse_mean": {"r²SCAN": {"100 T nm": 2.6, "1000 T nm": 66.0}, "PBEsol": {"100 T nm": 2.8, "1000 T nm": 68.0}, "LAK": {"100 T nm": 2.2, "1000 T nm": 65.0}, "HSE06": {"100 T nm": 2.4, "1000 T nm": 65.0}, "r²SCAN with spin–orbit coupling": {"100 T nm": 2.2, "1000 T nm": 65.0}}, "longitudinal_mean": {"r²SCAN": {"100 T nm": 1.0, "1000 T nm": 19.0}, "PBEsol": {"100 T nm": 1.1, "1000 T nm": 21.0}, "LAK": {"100 T nm": 0.89, "1000 T nm": 17.0}, "HSE06": {"100 T nm": 0.88, "1000 T nm": 17.0}, "r²SCAN with spin–orbit coupling": {"100 T nm": 0.88, "1000 T nm": 19.0}}, "in_r²SCAN_at_100_T_nm": {"field along x": {"current along x": 0.95, "current along y": 2.0, "current along z": 2.8}, "field along y": {"current along x": 2.6, "current along y": 0.85, "current along z": 4.1}, "field along z": {"current along x": 2.1, "current along y": 1.8, "current along z": 1.2}}}, "Fermi_surface": {"r²SCAN": {"rho_lambda_1e-16_ohm_m2": {"along a": 27.7, "along b": 21.5, "along c": 21.6, "mean": 23.3}, "mean_speed_1e5_m_s": 7.36, "ballistic_conductance_1e15_S_m2": {"(001)": 0.336, "(100)": 0.276, "(010)": 0.31, "(110)": 0.308, "(101)": 0.316, "(011)": 0.339, "(111)": 0.321}}, "PBEsol": {"rho_lambda_1e-16_ohm_m2": {"along a": 27.2, "along b": 20.9, "along c": 21.7, "mean": 22.9}, "mean_speed_1e5_m_s": 6.88, "ballistic_conductance_1e15_S_m2": {"(001)": 0.337, "(100)": 0.28, "(010)": 0.318, "(110)": 0.315, "(101)": 0.319, "(011)": 0.342, "(111)": 0.325}}, "LAK": {"rho_lambda_1e-16_ohm_m2": {"along a": 28.3, "along b": 22.2, "along c": 21.6, "mean": 23.7}, "mean_speed_1e5_m_s": 7.52, "ballistic_conductance_1e15_S_m2": {"(001)": 0.335, "(100)": 0.27, "(010)": 0.302, "(110)": 0.301, "(101)": 0.312, "(011)": 0.335, "(111)": 0.317}}, "HSE06": {"rho_lambda_1e-16_ohm_m2": {"along a": 27.9, "along b": 22.3, "along c": 22.3, "mean": 23.9}, "mean_speed_1e5_m_s": 8.55, "ballistic_conductance_1e15_S_m2": {"(001)": 0.33, "(100)": 0.271, "(010)": 0.299, "(110)": 0.303, "(101)": 0.308, "(011)": 0.329, "(111)": 0.312}}, "r²SCAN with spin–orbit coupling": {"rho_lambda_1e-16_ohm_m2": {"along a": 28.6, "along b": 22.8, "along c": 24.6, "mean": 25.1}, "mean_speed_1e5_m_s": 6.59, "ballistic_conductance_1e15_S_m2": {"(001)": 0.302, "(100)": 0.264, "(010)": 0.292, "(110)": 0.292, "(101)": 0.289, "(011)": 0.308, "(111)": 0.296}}}, "at_0_K": {"Hall_coefficient_1e-10_m3_C": {"r²SCAN": {"equal_mean_free_paths": {"field along a": -1.67, "field along b": -2.58, "field along c": -3.74, "mean": -2.66}, "equal_relaxation_times": {"field along a": 2.96, "field along b": 1.76, "field along c": 0.89, "mean": 1.87}}}, "largest_change_of_a_component_with_finer_meshes_and_sheets_in_r²SCAN": {"equal_mean_free_paths": {"1e-10_m3_C": 0.011, "percent_of_the_largest_component": 0.3}, "equal_relaxation_times": {"1e-10_m3_C": 0.003, "percent_of_the_largest_component": 0.1}}}, "copper_calculated_likewise": {"Hall_coefficient_at_295_K_1e-10_m3_C": {"with_the_phonons'_scattering": {"r²SCAN": -0.399, "PBEsol": -0.389, "RPBE": -0.477}, "equal_mean_free_paths": {"r²SCAN": -0.357, "PBEsol": -0.358, "LAK": -0.35, "HSE06": -0.375}, "equal_relaxation_times": {"r²SCAN": -0.452, "PBEsol": -0.453, "LAK": -0.444, "HSE06": -0.472}}, "transverse_magnetoresistance_at_100_T_nm_percent": {"r²SCAN": 0.027, "PBEsol": 0.027, "LAK": 0.027, "HSE06": 0.028}}, "structure_in_r²SCAN": {"conventional_cell": {"lengths_A": [6.5459, 11.0117, 5.3571], "angles_deg": [90.0, 90.0, 90.0]}, "primitive_vectors_A": [[-3.2729, 5.5059, 2.6785], [3.2729, -5.5059, 2.6785], [3.2729, 5.5059, -2.6785]], "fractional_sites": [["Pt", 0.25, 0.25, 0.0], ["Pt", 0.75, 0.75, 0.0], ["Pt", 0.3895, 0.1282, 0.5177], ["Pt", 0.6105, 0.8718, 0.4823], ["Pt", 0.8895, 0.3718, 0.2613], ["Pt", 0.1105, 0.6282, 0.7387], ["Sb", 0.1542, 0.2396, 0.3938], ["Sb", 0.8458, 0.7604, 0.6062], ["Sb", 0.6542, 0.2604, 0.9146], ["Sb", 0.3458, 0.7396, 0.0854]]}, "notes_on_the_results": {"doubts": ["The mean Hall coefficient's sign depends on the scattering: r²SCAN's for equal paths is the opposite of that for equal times, and so may be wrong.", "In r²SCAN its bands' parts of the mean Hall coefficient for equal paths nearly cancel, so unequal scattering could change even its sign."]}, "run_times": ["relaxation of the crystal in our DFT code, with no result as it ran out of memory: 2,380 s on 32 vCPUs (Intel Xeon).", "r²SCAN relaxation of the crystal, with a search for lower electronic states, in our DFT code (10 atoms): 106 s on one H100.", "r²SCAN Fermi sheets at 295 K, with their orbits in a magnetic field, in our DFT code, in which at least one calculation stopped for want of memory: 128 s on 16 vCPUs (AMD EPYC).", "r²SCAN Fermi sheets at 295 K, with their orbits in a magnetic field, in our DFT code (10 atoms): 145 s on 16 vCPUs (Intel Xeon).", "r²SCAN Fermi sheets at 0 K, with their orbits in a magnetic field, in our DFT code, 2 runs (10 atoms): 134 to 948 s each on 16 vCPUs (AMD EPYC, Intel Xeon).", "PBEsol Fermi sheets at 295 K, with their orbits in a magnetic field, in our DFT code, in which at least one calculation stopped for want of memory: 225 s on 16 vCPUs (Intel Xeon).", "PBEsol Fermi sheets at 295 K, with their orbits in a magnetic field, in our DFT code (10 atoms): 131 s on 16 vCPUs (Intel Xeon).", "LAK Fermi sheets at 295 K, with their orbits in a magnetic field, in our DFT code (10 atoms): 382 s on 16 vCPUs (AMD EPYC).", "HSE06 Fermi sheets at 295 K, with their orbits in a magnetic field, in our DFT code (10 atoms): 512 s on 16 vCPUs (AMD EPYC).", "r²SCAN with spin–orbit coupling Fermi sheets at 295 K, with their orbits in a magnetic field, in our DFT code, in which at least one calculation stopped for want of memory: 544 s on 16 vCPUs (Intel Xeon).", "r²SCAN with spin–orbit coupling Fermi sheets at 295 K, with their orbits in a magnetic field, in our DFT code (10 atoms): 278 s on 16 vCPUs (AMD EPYC).", "r²SCAN Fermi sheets at 295 K, for the sum over their triangles, in our DFT code (10 atoms): 950 s on 16 vCPUs (Intel Xeon).", "PBEsol Fermi sheets at 295 K, for the sum over their triangles, in our DFT code (10 atoms): 524 s on 16 vCPUs (Intel Xeon).", "r²SCAN with spin–orbit coupling Fermi sheets at 295 K, for the sum over their triangles, in our DFT code, in which at least one calculation stopped for want of memory: 293 s on 16 vCPUs (Intel Xeon).", "r²SCAN with spin–orbit coupling Fermi sheets at 295 K, for the sum over their triangles, in our DFT code (10 atoms): 1,137 s on 32 vCPUs (Intel Xeon)."]}